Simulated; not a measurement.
{"material": "amorphous Ge₃₂Se₂₅Te₂₄S₁₉", "nominal_atomic_percent": {"Ge": 32.0, "S": 19.0, "Se": 25.0, "Te": 24.0}, "how_its_cells_were_made": "A learned potential (a NEP) cooled 6 melts of about 100 atoms (starting temperature 1200 K) at 0.7 K/ps, under 0.3 GPa, and another, PET-MAD, annealed them. VASP, in r²SCAN+rVV10 without spin, then relaxed each glass's atoms and volume at 0 K. The melts were cooled under a load, which was chosen to bring six trial glasses near their measured densities. So fast a quench leaves more disorder than a real glass has, and the composition may really crystallise or unmix.", "cell": "Number 2 of 6. One cell's values scatter about the glass's.", "atoms_in_the_cell": {"Ge": 32, "S": 19, "Se": 25, "Te": 24}, "structure": {"method": "A learned potential's quench, last relaxed in r²SCAN+rVV10 by our DFT code.", "cubic_cell_side_angstrom": 14.504, "positions_angstrom": {"Ge": [[10.19, 7.28, 9.04], [11.48, 8.5, 12.4], [7.39, 12.82, 0.47], [4.5, 3.18, 10.94], [0.29, 9.06, 3.85], [3.94, 12.03, 14.15], [8.17, 2.8, 11.66], [0.53, 12.28, 9.18], [8.08, 13.37, 6.36], [10.08, 1.52, 4.89], [11.03, 7.36, 0.2], [1.41, 4.84, 12.42], [9.77, 10.04, 6.9], [7.49, 4.22, 0.18], [7.89, 7.64, 1.53], [3.63, 3.08, 7.16], [13.23, 2.66, 12.33], [0.67, 6.66, 4.39], [12.9, 14.33, 11.03], [7.48, 4.91, 8.91], [9.42, 10.57, 13.66], [1.34, 12.9, 3.15], [3.34, 11.38, 7.75], [5.66, 10.09, 2.07], [9.13, 1.58, 8.39], [0.02, 6.84, 1.06], [2.5, 2.22, 3.28], [3.61, 0.04, 9.04], [13.02, 5.8, 10.74], [4.57, 0.56, 1.42], [14.38, 11.56, 5.88], [6.83, 10.24, 6.85]], "S": [[7.89, 3.25, 7.51], [0.32, 13.17, 11.23], [0.69, 2.99, 13.4], [11.71, 10.55, 13.15], [14.33, 13.53, 4.77], [11.34, 8.66, 7.68], [9.49, 12.8, 14.25], [0.61, 5.08, 10.32], [13.44, 1.9, 10.23], [8.93, 6.24, 0.07], [9.83, 1.91, 10.48], [12.43, 6.07, 1.4], [6.2, 12.18, 5.94], [3.28, 14.16, 14.3], [1.63, 10.37, 9.05], [6.17, 1.77, 11.44], [3.8, 11.23, 1.72], [8.3, 10.57, 8.53], [8.25, 6.77, 7.96]], "Se": [[13.29, 8.14, 10.97], [0.3, 9.16, 1.45], [3.8, 4.79, 12.56], [7.43, 11.61, 2.52], [1.31, 5.45, 2.45], [6.22, 8.67, 0.23], [7.9, 5.1, 11.21], [11.11, 1.47, 7.06], [6.11, 11.92, 13.2], [9.16, 2.69, 13.79], [12.97, 12.09, 8.05], [3.87, 2.8, 1.27], [1.71, 13.83, 7.76], [1.04, 6.94, 13.45], [12.01, 4.7, 12.56], [1.93, 10.43, 4.87], [6.86, 0.58, 0.83], [4.94, 1.15, 7.4], [11.52, 5.31, 8.95], [8.24, 9.03, 5.38], [7.81, 0.75, 4.91], [7.82, 14.13, 8.59], [9.47, 8.23, 11.13], [2.71, 1.69, 10.57], [12.81, 9.98, 4.67]], "Te": [[4.1, 4.21, 4.84], [10.39, 12.29, 5.74], [11.13, 0.05, 3.01], [4.15, 0.16, 3.95], [14.03, 12.5, 0.99], [2.76, 6.4, 5.94], [12.13, 0.61, 13.38], [11.12, 13.0, 9.85], [7.67, 3.57, 2.81], [4.88, 8.85, 7.88], [13.11, 5.68, 5.59], [5.88, 9.0, 10.52], [14.23, 3.16, 5.36], [6.58, 6.33, 3.44], [4.75, 4.92, 8.89], [0.5, 0.52, 1.36], [4.92, 8.71, 4.08], [12.76, 2.08, 2.17], [2.29, 10.83, 12.55], [10.0, 9.27, 1.75], [3.68, 8.54, 12.06], [10.14, 3.98, 3.96], [1.08, 2.88, 7.71], [4.81, 12.47, 9.84]]}}, "density": {"method": "The volume that VASP's r²SCAN+rVV10 gave after the learned potential's quench.", "known_error": "It was about 4% under the measured density in 32 chalcogenide glasses and films.", "g_per_cm3": 4.34}, "thermal_conductivity": {"method": "Calculated by the harmonic theory of Allen and Feldman, in r²SCAN+rVV10 without spin, by our plane-wave PAW DFT code. That relaxed the cell's atoms again at its volume, to 0.003 eV/Å, and found its force constants by perturbation theory, at 300 eV and Γ. They were interpolated to 4×4×4 wavevectors, with the long-ranged forces of the Born charges. A mode's diffusivity sums its couplings to the others by the heat flux, and we gave that sum's delta function a Gaussian's standard deviation of 0.42 meV, which is four spacings of the lower half of the modes. The modes have Bose–Einstein statistics, and the structure is frozen at every temperature. Anharmonicity, the long free paths of sound waves, any electrons' heat and a film's interfaces are left out.", "known_error": "It usually reads low, and it failed its check on changes. For about 35 chalcogenide glasses and films at room temperature, it gave a median of about 0.75 of the measured value, and 0.6 to 1.15 for eight in ten. Most bulk selenides read about 0.7, as did Ge₂Sb₂Te₅, the best-measured film, while one laboratory's films and two Te-rich glasses mostly read high. It followed the changes among bulk Ge–Ga–Se glasses, but among like tellurides it did worse than assuming none. Other temperatures are unchecked, and many such glasses soften or crystallise below 600 K.", "at_300_k_w_per_m_k": 0.131, "along_x_y_and_z_at_300_k_w_per_m_k": [0.122, 0.145, 0.126], "by_temperature_w_per_m_k": {"100 K": 0.118, "150 K": 0.125, "200 K": 0.128, "250 K": 0.13, "300 K": 0.131, "400 K": 0.132, "500 K": 0.132, "600 K": 0.133}}, "dielectric_response": {"method": "Perturbation theory in r²SCAN+rVV10 by our DFT code, on one shifted k-point, with the ions' part from the harmonic modes at Γ. One soft mode can dominate that part in a cell.", "known_error": "These weren't checked against measurements, and defect levels in a quenched cell's gap can inflate them. In 99 chalcogenide cells the electronic constant was a median 6% above that of a method in VASP, and the static one 9%. In this cell, the program warned that the k-points may be too few for this response.", "electronic_dielectric_constant": 8.64, "static_dielectric_constant": 13.0, "mean_born_charges_e": {"Ge": 2.4, "S": -1.73, "Se": -1.32, "Te": -0.45}}, "run_times": ["r²SCAN+rVV10 relaxation, perturbation theory with a field and Allen–Feldman sums in our DFT code (100 atoms): 882 s on 16 vCPUs (AMD EPYC)."]}